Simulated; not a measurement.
{"material": "amorphous Ge₀.₇Hf₀.₃O₂ on monolayer MoTe₂", "family": "amorphous insulators on monolayer channels", "design": {"channel": "MoTe2", "host": "Ge", "guest": "Hf", "share": 0.3, "nitrogen": 0}, "what": "one periodic stack of amorphous Ge₀.₇Hf₀.₃O₂ and monolayer MoTe₂, with two interfaces", "formula": "Hf15Mo12Ge35H8O104Te24", "method": "A stack is periodic, with one perfect trigonal prismatic sheet of 12 formula units between the two faces of a film of the insulator. The film was melted and quenched alone by the learned potential PET-MAD, with every mass set to 25 u, and four hydrogens on each face, which extra anions balance (two H₂O in an oxide). Restraints kept it within 21 Å, the anions apart, and each hydrogen on an anion near its face. That potential, with D3's dispersion, laid the sheet on the film and set the stack's height. Then r²SCAN+rVV10 relaxed its atoms for up to about eight steps at Γ, and r²SCAN at one other k-point lined up the sheet and the film's middle by the potentials at their atoms. The insulator's edges are medians over 6 cells of the glass alone, which PET-MAD quenched and r²SCAN relaxed. They are from PBE0 with 1/ε∞ of exact exchange, in one snapshot of PET-MAD's zero-point and 300 K vibrations. The sheet is cut from the 2H crystal, as r²SCAN+rVV10 relaxes that. Its edges are the free sheet's in HSE06, each moved as spin–orbit coupling moves r²SCAN's. The code is our DFT code, but for the crystal, the spin–orbit shifts and the glass's ε∞, which are VASP's.", "check_against_measurements": {"summary": "This method failed its check, against 20 barriers for holes by photoemission on MoS₂ and WS₂ of one or more layers. A change of insulator was 1.31 eV off (root mean square), where 0.5 was allowed and predicting no change gives 1.28. The values were 1.0 eV off, and the worst, one each of TiO₂ and ZnO, 2.5 eV. Three changes of channel on silica were 0.95 eV off, against 0.57. Six conduction edges by internal photoemission were from 0.4 eV too low to 1.4 eV too high. These figures are from before hydrogen was tethered to the anions in the melt. The channel's gap, which the barrier for electrons subtracts, is unchecked, as are the density, the permittivity and the bonds.", "properties": {}}, "caveats": ["The barriers rest on the dipoles of the film's faces, which the potential and the assumed amount of hydrogen set, and the standard errors leave that out. The potential feels no long-range field, and nothing keeps a film unpolarised. So a stack's barriers are for the film's middle, between faces whose own can differ by 2 eV. An insulator that is grown on a sheet may meet it quite differently, and its screening of the sheet's gap isn't included.", "A stack has a gap if r²SCAN gives it over 0.3 eV at its one k-point. The others are averaged in, and the mean is unsound if they are the majority.", "By our own rule, a cell is partly crystallised if its cations' strongest Bragg peak is over half a perfect crystal's. Glassy ones have 0.15 to 0.4 of it, and some lie between.", "The hybrid's gaps of these glasses can miss those of real films by about 2 eV either way. Silica's is 9.9 eV against a measured 8.9 (Afanas'ev and Stesmans, 2000).", "The quick quench leaves defects in some films, such as molecules of water, or silicon with under four anions."], "this_stack": {"electron_barrier_ev": 0.392, "hole_barrier_ev": 4.818, "r2scan_gap_at_one_k_point_ev": 1.095}, "mean_of_all_stacks": {"electron_barrier_ev": 0.356, "hole_barrier_ev": 4.856, "percent_with_a_gap": 93.75}, "partly_crystallised": false, "strongest_bragg_peak_of_the_cations": 0.216, "closest_pair_across_without_hydrogen": {"atoms": "Te–O", "angstrom": 3.09}, "hydrogens_on_no_anion": 0, "oxygens_with_two_or_more_hydrogens": 1, "quench_ps": 15.0, "structure_from_learned_potential": {"lattice_angstrom": [[12.271, 0.0, 0.0], [-6.135, 10.627, 0.0], [0.0, 0.0, 26.637]], "sites_fractional": [["Mo", 0.1753, 0.6852, 0.0541], ["Te", 0.8392, 0.3495, 0.9864], ["Te", 0.841, 0.355, 0.1211], ["Mo", 0.3412, 0.0189, 0.0544], ["Te", 0.0089, 0.686, 0.9863], ["Te", 0.008, 0.6848, 0.1206], ["Mo", 0.174, 0.186, 0.0539], ["Te", 0.8413, 0.8527, 0.9874], ["Te", 0.8421, 0.8509, 0.1234], ["Mo", 0.3399, 0.5181, 0.0545], ["Te", 0.0052, 0.1836, 0.9875], ["Te", 0.0098, 0.1877, 0.1226], ["Mo", 0.5062, 0.8498, 0.0563], ["Te", 0.1733, 0.5177, 0.9866], ["Te", 0.174, 0.5189, 0.122], ["Mo", 0.5073, 0.3526, 0.0549], ["Te", 0.1741, 0.0184, 0.9866], ["Te", 0.1752, 0.0208, 0.1208], ["Mo", 0.6746, 0.6857, 0.0549], ["Te", 0.3411, 0.3519, 0.9866], ["Te", 0.3398, 0.3516, 0.1218], ["Mo", 0.8433, 0.0182, 0.0568], ["Te", 0.5073, 0.6853, 0.9877], ["Te", 0.5066, 0.6833, 0.1229], ["Mo", 0.674, 0.1859, 0.0554], ["Te", 0.3427, 0.852, 0.9872], ["Te", 0.3399, 0.852, 0.1223], ["Mo", 0.8404, 0.5188, 0.0529], ["Te", 0.5072, 0.1865, 0.9879], ["Te", 0.5066, 0.1851, 0.1225], ["Mo", 0.0077, 0.8527, 0.0542], ["Te", 0.6724, 0.5187, 0.9864], ["Te", 0.6755, 0.5187, 0.1216], ["Mo", 0.0069, 0.3522, 0.0545], ["Te", 0.6761, 0.015, 0.9914], ["Te", 0.6739, 0.0191, 0.1234], ["Ge", 0.423, 0.0212, 0.4283], ["Ge", 0.8089, 0.8977, 0.6675], ["O", 0.708, 0.5315, 0.673], ["O", 0.8132, 0.7993, 0.7168], ["O", 0.7589, 0.9811, 0.2461], ["O", 0.1393, 0.0771, 0.4539], ["O", 0.7958, 0.6069, 0.4652], ["O", 0.5634, 0.9454, 0.8273], ["O", 0.7895, 0.2026, 0.6694], ["O", 0.2604, 0.9146, 0.4289], ["Ge", 0.3076, 0.5273, 0.612], ["O", 0.2771, 0.3856, 0.5836], ["O", 0.5636, 0.0274, 0.7332], ["Hf", 0.5918, 0.5491, 0.8062], ["O", 0.6286, 0.167, 0.5449], ["O", 0.001, 0.4078, 0.8452], ["Ge", 0.8395, 0.8381, 0.7817], ["Ge", 0.1434, 0.9336, 0.4571], ["Ge", 0.865, 0.6686, 0.5242], ["O", 0.2958, 0.7629, 0.3359], ["O", 0.2312, 0.327, 0.3296], ["Ge", 0.7929, 0.2548, 0.2724], ["O", 0.8623, 0.2341, 0.2182], ["O", 0.9532, 0.6224, 0.6383], ["O", 0.3424, 0.0582, 0.6691], ["Hf", 0.9065, 0.5446, 0.317], ["O", 0.9726, 0.4296, 0.6506], ["Ge", 0.0227, 0.3414, 0.4772], ["O", 0.8085, 0.963, 0.4655], ["Hf", 0.4021, 0.0516, 0.7468], ["Hf", 0.3746, 0.5679, 0.7448], ["O", 0.4962, 0.8524, 0.2596], ["Hf", 0.1659, 0.2018, 0.3862], ["O", 0.479, 0.5085, 0.3373], ["O", 0.9942, 0.6452, 0.5306], ["O", 0.9704, 0.6429, 0.251], ["O", 0.0244, 0.2421, 0.6176], ["O", 0.7002, 0.3601, 0.4769], ["O", 0.0789, 0.1571, 0.7905], ["O", 0.0272, 0.3003, 0.7231], ["O", 0.1894, 0.5604, 0.6008], ["O", 0.5308, 0.2578, 0.7357], ["Ge", 0.5873, 0.0964, 0.8356], ["O", 0.443, 0.451, 0.851], ["O", 0.4422, 0.1523, 0.4596], ["O", 0.3337, 0.5847, 0.2752], ["O", 0.9955, 0.9014, 0.8067], ["O", 0.3261, 0.5157, 0.6756], ["Ge", 0.5479, 0.003, 0.5267], ["O", 0.794, 0.3972, 0.2734], ["Hf", 0.4812, 0.1571, 0.6078], ["O", 0.4024, 0.9917, 0.5553], ["O", 0.5091, 0.9683, 0.4624], ["Ge", 0.1922, 0.0562, 0.6771], ["O", 0.6868, 0.933, 0.6904], ["Ge", 0.6372, 0.9673, 0.2876], ["Ge", 0.4665, 0.3752, 0.3665], ["Ge", 0.1308, 0.0466, 0.8014], ["Ge", 0.1974, 0.6245, 0.3702], ["Ge", 0.2724, 0.7322, 0.7435], ["O", 0.0043, 0.8109, 0.4345], ["Hf", 0.5212, 0.3812, 0.6836], ["O", 0.1601, 0.9214, 0.522], ["O", 0.5123, 0.297, 0.5528], ["O", 0.0237, 0.764, 0.331], ["O", 0.816, 0.4053, 0.3831], ["O", 0.2785, 0.543, 0.3778], ["O", 0.4541, 0.0572, 0.3651], ["Ge", 0.675, 0.3284, 0.7732], ["Ge", 0.3274, 0.4899, 0.3263], ["O", 0.3599, 0.5991, 0.477], ["Ge", 0.4068, 0.3596, 0.5755], ["O", 0.5479, 0.0445, 0.6318], ["O", 0.1231, 0.2775, 0.4687], ["O", 0.0812, 0.8855, 0.6838], ["O", 0.6465, 0.1159, 0.2805], ["O", 0.8197, 0.6037, 0.3701], ["O", 0.3589, 0.3153, 0.4177], ["Ge", 0.4771, 0.6154, 0.5203], ["O", 0.6262, 0.9325, 0.5478], ["O", 0.5337, 0.6858, 0.7856], ["Ge", 0.3456, 0.736, 0.2762], ["Hf", 0.7671, 0.8878, 0.5315], ["Ge", 0.6859, 0.6081, 0.6197], ["O", 0.1715, 0.6552, 0.431], ["Ge", 0.1476, 0.1711, 0.5079], ["O", 0.5223, 0.4923, 0.62], ["O", 0.3944, 0.2636, 0.6314], ["O", 0.8738, 0.2603, 0.5046], ["O", 0.9869, 0.1236, 0.3777], ["Ge", 0.9562, 0.2832, 0.6649], ["O", 0.6232, 0.302, 0.6439], ["O", 0.7977, 0.4048, 0.7303], ["O", 0.8849, 0.8155, 0.5328], ["O", 0.8416, 0.9778, 0.6033], ["O", 0.4738, 0.4682, 0.5176], ["Hf", 0.268, 0.3162, 0.843], ["O", 0.0706, 0.8922, 0.2234], ["O", 0.1641, 0.3495, 0.8868], ["O", 0.0105, 0.3773, 0.4153], ["O", 0.2143, 0.2127, 0.6945], ["O", 0.284, 0.7569, 0.5212], ["Ge", 0.6512, 0.0552, 0.6767], ["O", 0.759, 0.6999, 0.8161], ["O", 0.7489, 0.5699, 0.569], ["Ge", 0.1352, 0.2538, 0.7372], ["O", 0.4561, 0.2639, 0.323], ["O", 0.0999, 0.4871, 0.5106], ["O", 0.2294, 0.0527, 0.7512], ["O", 0.4995, 0.4825, 0.739], ["O", 0.8491, 0.857, 0.3664], ["Ge", 0.7574, 0.4825, 0.4244], ["O", 0.2344, 0.7448, 0.2385], ["Hf", 0.8119, 0.9955, 0.3944], ["O", 0.6593, 0.4331, 0.8107], ["O", 0.0152, 0.0964, 0.5433], ["O", 0.296, 0.9953, 0.282], ["O", 0.1742, 0.7793, 0.6047], ["Hf", 0.1454, 0.8276, 0.2709], ["O", 0.0605, 0.5485, 0.335], ["O", 0.8975, 0.2759, 0.3215], ["Hf", 0.8044, 0.431, 0.6586], ["Hf", 0.4841, 0.3182, 0.4784], ["O", 0.2318, 0.1365, 0.8502], ["Ge", 0.9234, 0.7749, 0.3772], ["Ge", 0.8651, 0.286, 0.3842], ["O", 0.3046, 0.2338, 0.5238], ["O", 0.2385, 0.5959, 0.7765], ["O", 0.4225, 0.7562, 0.7224], ["Ge", 0.7634, 0.3052, 0.5242], ["O", 0.8415, 0.4041, 0.5749], ["O", 0.7678, 0.9288, 0.7893], ["Ge", 0.3541, 0.0985, 0.3318], ["Ge", 0.0897, 0.7589, 0.6621], ["Ge", 0.2458, 0.8603, 0.5496], ["O", 0.1484, 0.6871, 0.701], ["O", 0.3048, 0.8747, 0.7676], ["Ge", 0.0086, 0.089, 0.613], ["O", 0.1421, 0.0671, 0.6151], ["O", 0.2562, 0.3819, 0.7736], ["O", 0.6292, 0.7222, 0.5071], ["Hf", 0.0317, 0.5515, 0.584], ["O", 0.5923, 0.4183, 0.4116], ["O", 0.7137, 0.2265, 0.8045], ["O", 0.9617, 0.0364, 0.6802], ["O", 0.4576, 0.1065, 0.8165], ["Ge", 0.2346, 0.625, 0.4841], ["O", 0.664, 0.928, 0.3459], ["O", 0.7718, 0.1416, 0.4089], ["Hf", 0.5929, 0.8712, 0.7673], ["O", 0.4386, 0.6466, 0.5798], ["O", 0.7156, 0.7593, 0.6258], ["O", 0.2177, 0.0847, 0.3597], ["O", 0.625, 0.1332, 0.8988], ["H", 0.9866, 0.835, 0.2121], ["H", 0.8015, 0.9413, 0.2612], ["H", 0.848, 0.1486, 0.2212], ["H", 0.9651, 0.5951, 0.2215], ["H", 0.6225, 0.0602, 0.9137], ["H", 0.0489, 0.4587, 0.8168], ["H", 0.0969, 0.3649, 0.8744], ["H", 0.9191, 0.3476, 0.8321]]}, "structure_after_r2scan": {"lattice_angstrom": [[12.271, 0.0, 0.0], [-6.135, 10.627, 0.0], [0.0, 0.0, 26.637]], "sites_fractional": [["Mo", 0.1775, 0.697, 0.051], ["Te", 0.8417, 0.3581, 0.9823], ["Te", 0.843, 0.3629, 0.1186], ["Mo", 0.3476, 0.0263, 0.0509], ["Te", 0.0108, 0.6938, 0.9823], ["Te", 0.0092, 0.6905, 0.118], ["Mo", 0.1752, 0.1956, 0.0501], ["Te", 0.8433, 0.8597, 0.9837], ["Te", 0.843, 0.8561, 0.1206], ["Mo", 0.3451, 0.5244, 0.05], ["Te", 0.0053, 0.1893, 0.9833], ["Te", 0.0126, 0.1947, 0.12], ["Mo", 0.5025, 0.8515, 0.0526], ["Te", 0.1745, 0.5262, 0.9846], ["Te", 0.1763, 0.5257, 0.1169], ["Mo", 0.505, 0.3555, 0.0504], ["Te", 0.1762, 0.0244, 0.9844], ["Te", 0.1783, 0.0283, 0.1163], ["Mo", 0.6754, 0.6958, 0.0514], ["Te", 0.341, 0.3565, 0.9816], ["Te", 0.3417, 0.3584, 0.1183], ["Mo", 0.8492, 0.0245, 0.0537], ["Te", 0.5092, 0.6927, 0.9828], ["Te", 0.5067, 0.6885, 0.1199], ["Mo", 0.6758, 0.1977, 0.0517], ["Te", 0.3446, 0.8596, 0.9827], ["Te", 0.3417, 0.8596, 0.1202], ["Mo", 0.8455, 0.5262, 0.0496], ["Te", 0.5096, 0.193, 0.9829], ["Te", 0.5089, 0.1936, 0.1196], ["Mo", 0.0064, 0.8556, 0.0513], ["Te", 0.6751, 0.527, 0.984], ["Te", 0.6756, 0.5247, 0.1167], ["Mo", 0.0049, 0.3552, 0.051], ["Te", 0.6775, 0.0217, 0.9904], ["Te", 0.6746, 0.0251, 0.1183], ["Ge", 0.4216, 0.0176, 0.4294], ["Ge", 0.807, 0.8966, 0.6674], ["O", 0.6987, 0.5311, 0.676], ["O", 0.8174, 0.7988, 0.7149], ["O", 0.7592, 0.9889, 0.2491], ["O", 0.1383, 0.0739, 0.4561], ["O", 0.7935, 0.5995, 0.4695], ["O", 0.5642, 0.9414, 0.8267], ["O", 0.7905, 0.1933, 0.677], ["O", 0.2593, 0.9099, 0.4316], ["Ge", 0.3063, 0.5203, 0.6146], ["O", 0.2738, 0.3797, 0.5845], ["O", 0.5528, 0.0147, 0.7318], ["Hf", 0.5955, 0.5465, 0.8062], ["O", 0.629, 0.1629, 0.5441], ["O", 0.0068, 0.4155, 0.8331], ["Ge", 0.8425, 0.835, 0.7803], ["Ge", 0.1429, 0.931, 0.4589], ["Ge", 0.865, 0.6632, 0.528], ["O", 0.3052, 0.7624, 0.3421], ["O", 0.2349, 0.326, 0.3319], ["Ge", 0.7919, 0.2556, 0.2744], ["O", 0.8582, 0.2413, 0.2188], ["O", 0.9547, 0.6249, 0.6391], ["O", 0.3441, 0.0561, 0.6691], ["Hf", 0.9075, 0.5469, 0.3183], ["O", 0.963, 0.4247, 0.6511], ["Ge", 0.0248, 0.3389, 0.4787], ["O", 0.8057, 0.9588, 0.4677], ["Hf", 0.3983, 0.0447, 0.749], ["Hf", 0.3711, 0.5591, 0.7478], ["O", 0.4954, 0.8552, 0.2633], ["Hf", 0.1668, 0.2021, 0.3885], ["O", 0.479, 0.5087, 0.3405], ["O", 0.9964, 0.6434, 0.5337], ["O", 0.9694, 0.642, 0.252], ["O", 0.0165, 0.241, 0.6175], ["O", 0.6998, 0.3544, 0.4769], ["O", 0.0478, 0.1279, 0.7797], ["O", 0.0461, 0.317, 0.7212], ["O", 0.1881, 0.5546, 0.6054], ["O", 0.5262, 0.2502, 0.7344], ["Ge", 0.5914, 0.0937, 0.8353], ["O", 0.4532, 0.4664, 0.8536], ["O", 0.4393, 0.1482, 0.461], ["O", 0.3343, 0.5869, 0.2787], ["O", 0.9969, 0.8947, 0.8055], ["O", 0.3288, 0.508, 0.6779], ["Ge", 0.5459, 0.9982, 0.5277], ["O", 0.7914, 0.397, 0.2784], ["Hf", 0.4821, 0.155, 0.6082], ["O", 0.4018, 0.9884, 0.556], ["O", 0.5084, 0.9651, 0.4633], ["Ge", 0.1969, 0.0597, 0.6778], ["O", 0.6808, 0.9241, 0.6904], ["Ge", 0.6369, 0.9699, 0.2906], ["Ge", 0.4657, 0.3739, 0.3682], ["Ge", 0.1242, 0.0459, 0.7996], ["Ge", 0.198, 0.6226, 0.3727], ["Ge", 0.2681, 0.7249, 0.7449], ["O", 0.0036, 0.8089, 0.4361], ["Hf", 0.5117, 0.3741, 0.6848], ["O", 0.1588, 0.9175, 0.5239], ["O", 0.5133, 0.2942, 0.5531], ["O", 0.0226, 0.7674, 0.3314], ["O", 0.8214, 0.4074, 0.3853], ["O", 0.2718, 0.5339, 0.3807], ["O", 0.4514, 0.0541, 0.3664], ["Ge", 0.6724, 0.3221, 0.7707], ["Ge", 0.3274, 0.4898, 0.3284], ["O", 0.3608, 0.5984, 0.4778], ["Ge", 0.4034, 0.3532, 0.5755], ["O", 0.556, 0.0479, 0.6305], ["O", 0.127, 0.2768, 0.4701], ["O", 0.0831, 0.8882, 0.6829], ["O", 0.6465, 0.1186, 0.2861], ["O", 0.8224, 0.6049, 0.3733], ["O", 0.3599, 0.3142, 0.42], ["Ge", 0.4742, 0.6097, 0.5218], ["O", 0.6207, 0.9238, 0.5484], ["O", 0.5343, 0.6801, 0.7842], ["Ge", 0.3456, 0.7388, 0.2801], ["Hf", 0.7633, 0.8809, 0.5332], ["Ge", 0.6787, 0.6055, 0.6217], ["O", 0.1687, 0.6511, 0.4337], ["Ge", 0.1477, 0.1683, 0.5097], ["O", 0.5172, 0.4856, 0.6197], ["O", 0.39, 0.257, 0.6307], ["O", 0.8764, 0.2563, 0.5062], ["O", 0.9876, 0.1232, 0.381], ["Ge", 0.9543, 0.2822, 0.6673], ["O", 0.6213, 0.3028, 0.6439], ["O", 0.7931, 0.4046, 0.7276], ["O", 0.8822, 0.8095, 0.5353], ["O", 0.8398, 0.9739, 0.6032], ["O", 0.4703, 0.4625, 0.5183], ["Hf", 0.2794, 0.3284, 0.8529], ["O", 0.065, 0.8966, 0.2231], ["O", 0.1613, 0.3649, 0.8828], ["O", 0.0138, 0.377, 0.417], ["O", 0.2239, 0.2181, 0.6969], ["O", 0.2842, 0.7522, 0.5241], ["Ge", 0.6493, 0.0495, 0.6781], ["O", 0.7636, 0.6947, 0.813], ["O", 0.7524, 0.5658, 0.575], ["Ge", 0.1372, 0.2521, 0.7396], ["O", 0.4541, 0.2617, 0.3251], ["O", 0.1015, 0.4838, 0.5133], ["O", 0.2284, 0.0496, 0.7514], ["O", 0.4936, 0.4733, 0.741], ["O", 0.8487, 0.8574, 0.3688], ["Ge", 0.7591, 0.4813, 0.426], ["O", 0.2318, 0.7451, 0.2439], ["Hf", 0.8113, 0.9957, 0.3967], ["O", 0.6539, 0.423, 0.8093], ["O", 0.0143, 0.0966, 0.5444], ["O", 0.2898, 0.9934, 0.2842], ["O", 0.1804, 0.7794, 0.6074], ["Hf", 0.1373, 0.829, 0.2688], ["O", 0.0615, 0.5522, 0.3372], ["O", 0.9002, 0.2758, 0.3226], ["Hf", 0.7999, 0.4381, 0.6569], ["Hf", 0.4869, 0.316, 0.4791], ["O", 0.2231, 0.144, 0.8466], ["Ge", 0.9242, 0.7762, 0.3785], ["Ge", 0.8687, 0.2872, 0.3852], ["O", 0.304, 0.2282, 0.5253], ["O", 0.2323, 0.5869, 0.7773], ["O", 0.4168, 0.7462, 0.7241], ["Ge", 0.7645, 0.3005, 0.524], ["O", 0.8411, 0.4014, 0.5741], ["O", 0.7648, 0.9198, 0.7882], ["Ge", 0.3516, 0.0962, 0.3334], ["Ge", 0.0911, 0.76, 0.6633], ["Ge", 0.2447, 0.8561, 0.5512], ["O", 0.1457, 0.6839, 0.702], ["O", 0.3009, 0.8675, 0.7693], ["Ge", 0.0062, 0.0902, 0.614], ["O", 0.1415, 0.0714, 0.6168], ["O", 0.2539, 0.3706, 0.7803], ["O", 0.6276, 0.7143, 0.5093], ["Hf", 0.0322, 0.5462, 0.5867], ["O", 0.5937, 0.4164, 0.4124], ["O", 0.7099, 0.215, 0.797], ["O", 0.9574, 0.0386, 0.6799], ["O", 0.4586, 0.1011, 0.8175], ["Ge", 0.2343, 0.6222, 0.4859], ["O", 0.6636, 0.9289, 0.3489], ["O", 0.7749, 0.1442, 0.4115], ["Hf", 0.5904, 0.8642, 0.7673], ["O", 0.4346, 0.6399, 0.5812], ["O", 0.7078, 0.7567, 0.6256], ["O", 0.2177, 0.083, 0.3636], ["O", 0.6471, 0.1487, 0.8949], ["H", 0.9903, 0.8545, 0.2028], ["H", 0.7961, 0.9392, 0.2597], ["H", 0.845, 0.1559, 0.2188], ["H", 0.9614, 0.6, 0.2205], ["H", 0.6656, 0.0896, 0.912], ["H", 0.0637, 0.4651, 0.8062], ["H", 0.0958, 0.3809, 0.8681], ["H", 0.9322, 0.3485, 0.8175]]}, "definitions": "The barrier for holes is the channel's valence edge less the insulator's, and that for electrons is the insulator's conduction edge less the channel's. By our own rule, the glass's valence edge passes over one filled level for every 20 anions, which in oxides usually puts it 0.2 to 0.7 eV under the highest, and with nitrogen can put it further. Its conduction edge passes over up to as many empty levels that are spread over fewer than ten atoms.", "run_times": ["r²SCAN and HSE06 on the channel in our DFT code, 2 runs (3 to 12 atoms): 17 to 235 s each on 16 vCPUs (AMD EPYC, Intel Xeon).", "melt, quench and vibrations of the glass with PET-MAD, 6 runs (111 atoms): 2,242 to 2,909 s each on 4 vCPUs (AMD EPYC).", "r²SCAN relaxation of the glass in our DFT code, 6 runs (111 atoms): 162 to 898 s each on 16 vCPUs (AMD EPYC).", "levels of the glass in our DFT code, once with HSE06 and twice with dielectric-dependent PBE0, 6 runs (111 atoms): 508 to 974 s each on 16 vCPUs (AMD EPYC).", "melt and quench of the film with PET-MAD, 16 runs (162 atoms): 1,627 to 1,963 s each on 4 vCPUs (AMD EPYC, Intel Xeon).", "relaxation of the sheet on the film with PET-MAD and D3, 16 runs (198 atoms): 439 to 811 s each on 4 vCPUs (AMD EPYC, Intel Xeon).", "r²SCAN+rVV10 relaxation of the stack in our DFT code, 16 runs (198 atoms): 137 to 409 s each on 16 vCPUs (AMD EPYC)."]}